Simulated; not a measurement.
{"formula": "Cs2Zr(BO3)2", "space_group": "R-3m", "property": "effective masses", "method": {"name": "r²SCAN+rVV10 without spin–orbit coupling or phonons, as the bare bands' conductivity masses, averaged over each edge's carriers at 300 K", "program": "The DFT code and BoltzTraP2 26.3.1", "known_error": "In our tests against HSE06 with spin–orbit coupling, r²SCAN's mean masses were 8% off for the electrons of 12 semiconductors and 13% off for the holes of nine, which were mostly too light."}, "notes": ["A carrier's mass is the harmonic mean over directions.", "The distance to the next band is the least at one k-point, among the states within 0.1 eV of the edge.", "Values are capped at 50 mₑ. A heavier mass is only rough, and the interpolation's noise can make it far too light.", "The remaining notes are on the crystal's structure and ground state.", "The gap in r²SCAN+rVV10 is typically 20 to 30% too narrow, by our tests."], "caution": "The crystal's structure or ground state is in some doubt; see the notes after the results.", "values": {"electron_mass_mₑ": 1.0, "electron_masses_by_direction_mₑ": {"in the ab plane": 0.84, "along c": 2.0}, "electron_density_of_states_mass_mₑ": 1.1, "effective_density_of_conduction_states_at_300_K_per_cm3": 2.9e+19, "conduction_bottom_at": "Γ", "distance_to_the_next_conduction_band_eV": 0.86, "hole_mass_mₑ": 1.9, "hole_masses_by_direction_mₑ": {"in the ab plane": 1.3, "along c": "over 50"}, "hole_density_of_states_mass_mₑ": 3.6, "effective_density_of_valence_states_at_300_K_per_cm3": 1.7e+20, "valence_top_at": "Γ", "distance_to_the_next_valence_band_eV": 0.4}, "structure": {"cell": {"a": 5.383, "c": 20.166}, "sites": [["Cs", "6c", 0, 0, 0.2119], ["Zr", "3a", 0, 0, 0], ["B", "6c", 0, 0, 0.3913], ["O", "18h", 0.1481, 0.8519, 0.6074]], "relaxed_in": "r²SCAN+rVV10", "starting_structure": "a calculated one, made by putting other elements into a structure from the Materials Project or the Crystallography Open Database and relaxing it with the learned potential PET-OMat"}, "ground_state": {"method": "r²SCAN+rVV10", "program": "dft", "energy_above_hull_meV_per_atom": 0, "magnetic_order": "none"}, "notes_on_the_results": {"notes": ["Holes, whose edge lies at Γ: 1.28 mₑ in the ab plane and 920 along c, with a harmonic mean of 1.91. Their density-of-states mass, with all bands and valleys, is 3.62 mₑ. At the edge's own wavevector, the next band lies 0.41 eV lower. Among the states within 0.1 eV of the edge, that vertical distance falls to about 0.40 eV.", "The remaining notes are on the crystal's structure and ground state.", "The crystal's strongest bonds, judged by their lengths, formed layers before its relaxation, and now form a three-dimensional network."]}, "run_times": {"this_property": ["r²SCAN+rVV10 single point with band energies (11 atoms, 108 k-points, bands at 40 k-points): 8 s on 4 vCPUs (AMD EPYC).", "r²SCAN+rVV10 single point with band energies, 4 runs (11 atoms, 108 k-points): from 5 s (bands at 91 k-points) to 9 s (bands at 320 k-points) on 16 vCPUs (AMD EPYC), summing to 29 s.", "BoltzTraP2, band interpolation and Boltzmann transport (11 atoms, 3 bands, 207 irreducible k-points): 4 s on 4 vCPUs (Intel Xeon).", "Together these used 8.5 vCPU-minutes."]}}